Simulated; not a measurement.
{"material": "amorphous SiO₂/largely crystalline HfO₂ with an oxide layer of 75% Zr and 25% Mg", "family": "dipole layers between amorphous silica and largely crystalline hafnia", "design": {"dopant": "Mg", "codopant": "Zr", "share": 75}, "added_cations_1e14_per_cm2": {"Mg": 1.81, "Zr": 5.44}, "method": "Learned potentials made this structure. NEP89 quenched the two films, and PET-MAD relaxed them, and then, with every mass set to 25 u, melted the middle of the stack at 5000 K, held it at 3200 K for 4.5 ps, cooled it to 1400 K in 9 ps and then to 100 K, and relaxed it. r²SCAN at 500 eV (PAW, Γ point, dipole correction) then relaxed it for up to 12 steps, towards 0.12 eV/Å. Atoms tagged 0 stayed where the potentials put them, and those tagged 2 moved as one body. The undoped stacks' and crystalline oxides' values were calculated beforehand in the DFT code, with the same PAW files. A threshold shift is the vacuum step of a blank, which is the same stack with a layer of HfO₂, less this stack's.", "check_against_measurements": "This method missed its check: for six elements, differences between mean shifts were 0.32 V off, where 0.25 was allowed and predicting no change gives 0.44. That supports a large change's direction, and not its size. The other quantities are unchecked. No measured shift was compared for Zr.", "limits": "There is no silicon channel, gate metal or fixed charge, and the layer was put at the interface by hand. The potentials have no explicit long-range electrostatics. PET-MAD's energies favour large dipoles more than r²SCAN's do, so it probably exaggerates differences between layers. The slab's free faces can set its gap. The melt's height is fixed by an assumed volume for each oxide, which the added thickness mostly repeats.", "note": "This is one small glass. Its step scatters from glass to glass by 0.6 to 1.2 V, depending on the layer, so only the mean of many is a prediction. A state's shares are as the DFT code divides it among the atoms, and another division would give other shares.", "zero_of_the_shifts": "The blank only adds HfO₂ to HfO₂, which should shift nothing, yet its vacuum step lies 0.26 ± 0.05 V from that of the stack with no layer, for an unknown cause. So the zero of these shifts is unsure by about that much, and those from the blank were mostly more negative than the measured ones. This layer's mean shift is negative from the blank and positive from the stack with no layer, so the calculation doesn't show which way it moves a threshold.", "threshold_shift_of_all_cells_V": {"mean": -0.092, "standard_error": 0.061, "cells": 128, "mean_from_the_stack_with_no_layer": 0.173}, "r2SCAN": {"vacuum_step_hafnia_less_silica_eV": -1.154, "slab_gap_eV": 4.128, "highest_filled_state_shares": {"Si": 0.02, "O": 0.95, "Hf": 0.01, "Zr": 0.01, "Mg": 0.01}, "lowest_empty_state_shares": {"Si": 0.0, "O": 0.36, "Hf": 0.21, "Zr": 0.42, "Mg": 0.0}, "threshold_shift_V": -0.763, "largest_force_left_eV_per_angstrom": 0.104, "dopants": {"Mg": {"effective_coordination_number": 3.73, "oxygen_bond_angstrom": 1.976, "share_of_its_oxygens_on_Si": 0.57, "share_of_its_oxygens_on_Hf": 0.43}, "Zr": {"effective_coordination_number": 4.77, "oxygen_bond_angstrom": 2.034, "share_of_its_oxygens_on_Si": 0.24, "share_of_its_oxygens_on_Hf": 0.62}}, "Si_O_Si_bridges": 44, "oxygens_on_one_Si": 8, "O_O_bonds": 0}, "structure_from_the_learned_potentials": {"cell_angstrom": [10.5, 10.5, 29.0], "elements": "Si Si O O Si O Si O O O O O Si O O O Si O O O O Si O O Si O O O O O Si O O O O O O Si O O Si O O O Si O O O O O O Si O Si O O O Si O Si Si O Si Si Si Si Si O Si O Si O O O O Hf O Hf O O Hf O O Hf Hf Hf O Hf Hf O Hf O O O O O O O O Hf Hf O O O Hf Hf O Hf O O O O O Hf O O Hf Hf O O O Hf O O O O O Hf O O O Hf Hf O O O O Hf Hf Hf O O O O O O O Zr O Zr O O O Mg O O Zr Zr Zr Zr O O Mg O O O", "tags": "1110110010101001010011110011100110001110111001110010000001111010000001102221222211111211211112222121222122122211211222111121112111222122112121211111111111111111111111", "positions_angstrom": [[9.817, 9.553, 15.378], [7.684, 5.474, 13.082], [9.654, 8.145, 9.729], [8.092, 8.083, 7.79], [0.028, 1.978, 8.841], [7.76, 7.219, 12.98], [3.524, 4.917, 7.816], [3.116, 3.634, 6.871], [1.544, 9.365, 9.751], [4.098, 6.416, 5.324], [4.182, 3.22, 11.442], [0.769, 2.7, 5.895], [10.447, 9.597, 9.761], [2.774, 8.664, 6.294], [2.64, 6.227, 7.457], [7.551, 1.311, 9.812], [5.498, 5.743, 5.956], [10.357, 2.27, 10.433], [1.29, 6.825, 5.368], [4.812, 10.078, 5.888], [3.874, 8.45, 10.336], [4.408, 4.646, 10.622], [0.002, 9.014, 14.034], [3.45, 0.598, 10.736], [6.309, 0.128, 6.082], [5.06, 5.32, 7.463], [5.377, 8.095, 12.392], [4.08, 5.969, 11.47], [3.4, 4.572, 9.372], [6.863, 2.955, 7.525], [2.055, 2.389, 6.851], [5.152, 2.023, 9.291], [2.984, 10.419, 14.974], [10.346, 6.828, 7.709], [1.585, 2.335, 8.409], [8.13, 5.674, 8.803], [0.615, 1.516, 12.894], [7.319, 0.753, 11.35], [5.825, 1.285, 11.782], [6.619, 6.899, 5.9], [10.059, 1.28, 11.714], [10.199, 0.346, 8.664], [6.942, 7.193, 10.504], [3.594, 10.123, 8.323], [2.75, 7.057, 6.063], [8.099, 5.082, 11.528], [5.949, 4.714, 10.101], [7.349, 9.626, 11.543], [6.418, 1.572, 5.323], [9.166, 7.465, 5.468], [8.499, 1.464, 12.204], [3.431, 10.082, 6.717], [10.021, 4.987, 5.958], [7.791, 7.989, 6.183], [2.642, 0.963, 6.353], [6.151, 4.342, 5.349], [6.517, 0.387, 7.667], [3.988, 7.594, 11.711], [10.086, 10.247, 11.19], [3.097, 9.767, 9.805], [4.597, 1.751, 10.79], [9.66, 3.036, 7.878], [7.274, 5.614, 10.224], [9.029, 7.041, 8.629], [10.364, 6.546, 6.098], [6.956, 3.012, 5.892], [6.589, 1.735, 8.553], [8.534, 3.008, 5.496], [9.867, 3.431, 6.303], [8.778, 5.27, 14.224], [6.887, 8.108, 11.856], [7.341, 9.453, 5.63], [5.89, 7.507, 23.671], [8.283, 9.256, 21.664], [3.083, 0.506, 23.618], [5.595, 3.825, 18.253], [5.562, 2.257, 21.86], [9.7, 0.503, 22.149], [5.89, 0.507, 23.671], [3.033, 9.258, 21.662], [0.434, 7.223, 17.506], [6.259, 4.807, 13.424], [1.812, 4.151, 19.613], [2.93, 2.149, 19.479], [0.153, 4.007, 18.458], [7.034, 9.256, 23.248], [1.65, 7.088, 19.203], [8.034, 2.188, 19.54], [4.448, 7.507, 22.144], [9.647, 8.103, 16.218], [2.154, 9.104, 19.715], [1.036, 3.063, 15.367], [4.946, 7.803, 17.56], [5.562, 5.756, 21.859], [3.032, 2.258, 21.662], [0.641, 0.503, 23.674], [3.032, 5.76, 21.662], [3.916, 2.62, 17.761], [8.331, 4.008, 23.623], [7.925, 5.974, 19.425], [1.786, 5.754, 23.249], [5.89, 4.008, 23.673], [0.311, 9.255, 21.861], [1.577, 0.585, 19.67], [7.035, 5.756, 23.249], [1.786, 2.254, 23.249], [6.782, 2.217, 17.879], [7.035, 2.256, 23.25], [0.64, 4.005, 23.677], [3.081, 4.007, 23.617], [9.343, 7.466, 20.059], [4.099, 7.674, 20.051], [8.282, 2.258, 21.665], [5.343, 9.308, 19.069], [1.446, 2.366, 17.877], [3.082, 7.507, 23.62], [9.698, 7.504, 22.15], [4.449, 4.008, 22.145], [4.248, 0.512, 20.028], [9.495, 3.912, 20.078], [2.756, 7.848, 12.675], [3.102, 5.751, 19.59], [0.31, 5.755, 21.862], [9.489, 0.628, 20.033], [9.454, 5.753, 18.098], [6.488, 1.795, 14.929], [0.31, 2.255, 21.864], [2.764, 3.782, 16.371], [4.342, 3.97, 19.995], [3.794, 5.268, 17.747], [0.642, 7.504, 23.674], [1.787, 9.253, 23.248], [9.698, 4.004, 22.15], [6.97, 7.943, 19.296], [8.332, 7.507, 23.624], [8.332, 0.505, 23.622], [8.692, 10.382, 17.729], [8.515, 9.293, 19.506], [4.45, 0.508, 22.146], [0.128, 0.712, 18.132], [5.561, 9.258, 21.858], [5.589, 10.152, 17.063], [8.282, 5.759, 21.664], [3.255, 9.554, 18.203], [7.042, 4.006, 19.712], [0.696, 6.146, 14.15], [2.001, 7.896, 16.314], [5.337, 3.192, 14.363], [3.417, 2.579, 14.755], [1.614, 1.292, 14.592], [9.416, 2.419, 18.008], [6.898, 0.084, 19.616], [5.374, 4.094, 16.099], [10.459, 4.62, 15.013], [1.065, 5.148, 16.92], [3.325, 5.382, 15.168], [2.365, 7.05, 14.463], [5.023, 6.263, 16.394], [7.173, 0.677, 16.486], [3.836, 9.216, 16.281], [6.534, 5.631, 17.832], [8.352, 10.204, 15.158], [9.603, 7.262, 14.039], [4.432, 7.721, 15.056], [0.335, 0.243, 16.046], [0.347, 9.125, 18.555]]}, "structure_after_r2SCAN": {"cell_angstrom": [10.5, 10.5, 29.0], "elements": "Si Si O O Si O Si O O O O O Si O O O Si O O O O Si O O Si O O O O O Si O O O O O O Si O O Si O O O Si O O O O O O Si O Si O O O Si O Si Si O Si Si Si Si Si O Si O Si O O O O Hf O Hf O O Hf O O Hf Hf Hf O Hf Hf O Hf O O O O O O O O Hf Hf O O O Hf Hf O Hf O O O O O Hf O O Hf Hf O O O Hf O O O O O Hf O O O Hf Hf O O O O Hf Hf Hf O O O O O O O Zr O Zr O O O Mg O O Zr Zr Zr Zr O O Mg O O O", "tags": "1110110010101001010011110011100110001110111001110010000001111010000001102221222211111211211112222121222122122211211222111121112111222122112121211111111111111111111111", "positions_angstrom": [[9.481, 10.056, 15.326], [7.58, 5.688, 13.069], [9.644, 8.161, 9.724], [8.092, 8.083, 7.79], [0.023, 1.982, 8.829], [7.695, 7.409, 12.889], [3.524, 4.917, 7.816], [3.116, 3.634, 6.871], [1.528, 9.376, 9.734], [4.098, 6.416, 5.324], [4.156, 3.231, 11.423], [0.769, 2.7, 5.895], [10.434, 9.619, 9.755], [2.774, 8.664, 6.294], [2.64, 6.227, 7.457], [7.574, 1.376, 9.79], [5.498, 5.743, 5.956], [10.319, 2.306, 10.397], [1.29, 6.825, 5.368], [4.812, 10.078, 5.888], [3.848, 8.427, 10.256], [4.39, 4.658, 10.618], [-0.389, 9.558, 13.95], [3.436, 0.596, 10.727], [6.309, 0.128, 6.082], [5.06, 5.32, 7.463], [5.308, 8.16, 12.325], [4.034, 5.985, 11.453], [3.386, 4.578, 9.366], [6.863, 2.955, 7.525], [2.055, 2.389, 6.851], [5.142, 2.02, 9.276], [2.742, 10.824, 14.94], [10.346, 6.828, 7.709], [1.585, 2.335, 8.409], [8.13, 5.674, 8.803], [0.569, 1.74, 12.833], [7.298, 0.814, 11.314], [5.807, 1.295, 11.746], [6.619, 6.899, 5.9], [10.029, 1.335, 11.688], [10.189, 0.355, 8.643], [6.862, 7.236, 10.43], [3.594, 10.123, 8.323], [2.75, 7.057, 6.063], [8.057, 5.211, 11.554], [5.934, 4.73, 10.105], [7.309, 9.688, 11.414], [6.418, 1.572, 5.323], [9.166, 7.465, 5.468], [8.474, 1.494, 12.185], [3.431, 10.082, 6.717], [10.021, 4.987, 5.958], [7.791, 7.989, 6.183], [2.642, 0.963, 6.353], [6.151, 4.342, 5.349], [6.517, 0.387, 7.667], [3.933, 7.611, 11.655], [10.111, 10.298, 11.18], [3.079, 9.772, 9.794], [4.578, 1.757, 10.776], [9.66, 3.036, 7.878], [7.241, 5.658, 10.212], [9.029, 7.041, 8.629], [10.364, 6.546, 6.098], [6.956, 3.012, 5.892], [6.589, 1.735, 8.553], [8.534, 3.008, 5.496], [9.867, 3.431, 6.303], [8.58, 5.535, 14.28], [6.799, 8.204, 11.743], [7.341, 9.453, 5.63], [5.522, 8.071, 23.68], [7.914, 9.82, 21.673], [2.714, 1.07, 23.628], [5.304, 4.338, 18.295], [5.193, 2.821, 21.869], [9.331, 1.067, 22.158], [5.521, 1.071, 23.68], [2.665, 9.822, 21.671], [0.153, 7.746, 17.456], [6.106, 5.108, 13.342], [1.49, 4.696, 19.597], [2.597, 2.668, 19.496], [-0.166, 4.561, 18.463], [6.666, 9.82, 23.258], [1.341, 7.597, 19.156], [7.71, 2.705, 19.546], [4.08, 8.071, 22.153], [9.372, 8.601, 16.16], [1.825, 9.625, 19.702], [0.791, 3.494, 15.314], [4.604, 8.277, 17.607], [5.193, 6.32, 21.868], [2.664, 2.822, 21.671], [0.272, 1.067, 23.684], [2.664, 6.324, 21.671], [3.634, 3.122, 17.811], [7.962, 4.572, 23.632], [7.654, 6.476, 19.453], [1.418, 6.318, 23.258], [5.521, 4.572, 23.682], [-0.058, 9.819, 21.87], [1.243, 1.112, 19.65], [6.667, 6.32, 23.258], [1.417, 2.818, 23.258], [6.481, 2.728, 17.899], [6.666, 2.82, 23.259], [0.272, 4.569, 23.686], [2.713, 4.57, 23.626], [9.019, 8.019, 20.072], [3.736, 8.231, 20.063], [7.914, 2.822, 21.674], [5.011, 9.832, 19.082], [1.155, 2.894, 17.848], [2.714, 8.071, 23.629], [9.33, 8.068, 22.158], [4.081, 4.572, 22.154], [3.897, 1.054, 20.032], [9.144, 4.552, 20.071], [2.684, 7.912, 12.582], [2.797, 6.285, 19.586], [-0.058, 6.319, 21.872], [9.159, 1.158, 20.042], [9.178, 6.313, 18.092], [6.225, 2.289, 14.951], [-0.059, 2.819, 21.873], [2.448, 4.192, 16.423], [4.01, 4.531, 20.017], [3.498, 5.741, 17.745], [0.274, 8.068, 23.683], [1.418, 9.817, 23.257], [9.33, 4.568, 22.159], [6.632, 8.479, 19.332], [7.963, 8.071, 23.633], [7.963, 1.069, 23.631], [8.384, 10.915, 17.743], [8.164, 9.826, 19.524], [4.081, 1.072, 22.155], [-0.188, 1.228, 18.113], [5.192, 9.821, 21.868], [5.27, 10.62, 17.086], [7.914, 6.323, 21.673], [2.926, 10.068, 18.19], [6.709, 4.509, 19.756], [0.459, 6.635, 14.132], [1.751, 8.315, 16.258], [5.071, 3.689, 14.445], [3.187, 2.99, 14.882], [1.38, 1.699, 14.607], [9.127, 2.956, 18.053], [6.56, 0.628, 19.611], [5.229, 4.615, 16.153], [10.276, 5.086, 15.031], [0.756, 5.611, 16.871], [3.122, 5.74, 15.152], [2.209, 7.374, 14.437], [4.783, 6.738, 16.453], [6.844, 1.16, 16.51], [3.538, 9.637, 16.286], [6.257, 6.164, 17.906], [8.006, 10.692, 15.182], [9.39, 7.733, 13.995], [4.205, 8.152, 15.068], [0.02, 0.719, 16.022], [0.053, 9.639, 18.506]]}, "run_times": ["melt and quench of 2 cells with the learned potential PET-MAD, 64 runs (166 atoms): 2,265 to 5,915 s each on 4 vCPUs (AMD EPYC, Intel Xeon).", "r²SCAN relaxation, 128 runs (166 atoms): 116 to 1,186 s each on 16 vCPUs (AMD EPYC, Intel Xeon).", "HSE06 single point, 4 runs (166 atoms): 663 to 795 s each on 16 vCPUs (AMD EPYC, Intel Xeon)."]}